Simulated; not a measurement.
{"series": "Bi through openings in monolayer 1H-MoS₂", "what_changes": "the opening", "about": "These values are gathered from the members' own records, and the series may have further members that aren't given here. A pair of members is compared in the methods that have both. The methods disagree on it if two put it in opposite orders, each by more than any stated margin, and it's otherwise too close to tell if one is within that margin. Signs are counted likewise. A percentage is null where the mean size is within the margin. Agreement between methods doesn't show that they're right.", "quantities": [{"quantity": "the barrier for one neutral atom to pass through, from where it lands on the upper face (0 where it falls into the opening; a low one can hide a deep trap, as it leaves out the energy to get away), in eV", "methods_and_checks": ["Plane-wave PAW DFT in our DFT code, on a neutral, free-standing sheet. r²SCAN+rVV10 (in TaS₂ and NbS₂, rev-vdW-DF2) relaxed the minima and paths, which the learned potential PET-MAD-S 1.6 proposed, and the other functionals are single points at its structures. The barriers are unchecked, as we found no measured one for a metal's passage through a known opening. Against related measurements, mostly on supported sheets or bulk crystals, r²SCAN+rVV10 missed two of our marks. Taking a top under the free atom's energy plus 0.3 eV as passable, it gave 4 of 5 reported outcomes (3 of them inferred with DFT's help), but not the only one that was blocked, Au at bilayer silica. For K on graphene it gave a binding 46% (0.46 eV) stronger, and a height just over 7% lower, than those on graphite, against marks of 25% and 7%. It met our marks on 6 bond lengths in graphene's holes (1.2% off on average; 4 are EXAFS fits of N-doped carbon powders) and on adatoms' sites and magnetism (5 of 6 right, but not Co's site). The search can miss a lower path or minimum. A second one, with other random starts and twice the effort, moved 5 of 58 random cases' barriers by over 0.1 eV: one down by 0.4 eV (53%), and four up by 8 to 14%. Another learned potential led DFT to a barrier over 0.1 eV lower in 2 of 27 (by 4 to 5%), and to such a deeper minimum in 1 of 28 (by 7% of its binding). Cells about twice as large moved 10 barriers by 0.05 eV on average (1.5% of their mean, but 45% of the smallest), and their binding energies by up to 7%, though the cases that depend most on the k-mesh weren't among them. In 4 cases VASP, on the same structures, differed by up to 0.02 eV in the barrier (at most 8%) and up to 0.13 eV in the binding energy (29% of that one)."], "members": [{"member": "Nb in place of one Mo", "note": "In r²SCAN+rVV10 the cell's moment is 2 μB at the upper landing and 0 at the top, so the barrier assumes that the spin changes freely on the way.", "r²SCAN+rVV10": 7.82, "HSE06+rVV10": 8.03, "rev-vdW-DF2": 7.42, "RPBE": 7.3}, {"member": "O in place of both S atoms of one column", "note": "In r²SCAN+rVV10 the cell's moment is 3 μB at the upper landing and 1 at the top, so the barrier assumes that the spin changes freely on the way.", "r²SCAN+rVV10": 7.34, "HSE06+rVV10": 6.33, "rev-vdW-DF2": 6.96, "RPBE": 7.64}, {"member": "O in place of one S of the upper face", "note": "In r²SCAN+rVV10 the cell's moment is 3 μB at the upper landing and 1 at the top, so the barrier assumes that the spin changes freely on the way.", "r²SCAN+rVV10": 7.51, "HSE06+rVV10": 6.61, "rev-vdW-DF2": 7.1, "RPBE": 7.66}, {"member": "Re in place of one Mo", "note": "In r²SCAN+rVV10 the cell's moment is 2 μB at the upper landing and 0 at the top, so the barrier assumes that the spin changes freely on the way. The finer k-mesh moved r²SCAN+rVV10's binding energy from 0.33 to 0.44 eV, so it probably depends on the cell's size too.", "r²SCAN+rVV10": 6.73, "HSE06+rVV10": 5.98, "rev-vdW-DF2": 6.21, "RPBE": 6.89}, {"member": "a 21.8° tilt boundary of pentagons and heptagons, with Mo–Mo bonds", "r²SCAN+rVV10": 3.82, "HSE06+rVV10": 3.49, "rev-vdW-DF2": 3.73, "RPBE": 3.94}, {"member": "a 21.8° tilt boundary of pentagons and heptagons, with S–S bonds", "note": "In r²SCAN+rVV10 the cell's moment is 1 μB at the upper landing and 3 at the top, so the barrier assumes that the spin changes freely on the way.", "r²SCAN+rVV10": 2.64, "HSE06+rVV10": 2.06, "rev-vdW-DF2": 2.31, "RPBE": 2.93}, {"member": "no defect", "note": "In r²SCAN+rVV10 the cell's moment is 3 μB at the upper landing and 1 at the top, so the barrier assumes that the spin changes freely on the way.", "r²SCAN+rVV10": 7.66, "HSE06+rVV10": 6.92, "rev-vdW-DF2": 7.18, "RPBE": 7.87}, {"member": "one Mo vacancy", "note": "A trap lies on the path, out of which the atom has to climb about 1.9 eV in r²SCAN+rVV10, more than the barrier from above. In r²SCAN+rVV10 the cell's moment is 3 μB at the upper landing and 1 at the top, so the barrier assumes that the spin changes freely on the way. In r²SCAN+rVV10 the opening holds the atom 3.3 eV more tightly than the perfect sheet does, so getting away costs more than passing.", "r²SCAN+rVV10": 1.25, "HSE06+rVV10": 1.02, "rev-vdW-DF2": 1.05, "RPBE": 1.25}, {"member": "one S vacancy in the upper face", "r²SCAN+rVV10": 8.44, "HSE06+rVV10": 8.17, "rev-vdW-DF2": 8.2, "RPBE": 8.25}, {"member": "two S vacancies, one in each face and as close as they can be", "r²SCAN+rVV10": 4.42, "HSE06+rVV10": 3.71, "rev-vdW-DF2": 4.52, "RPBE": 4.92}, {"member": "two neighbouring S vacancies in the upper face", "r²SCAN+rVV10": 6.79, "HSE06+rVV10": 6.73, "rev-vdW-DF2": 6.6, "RPBE": 6.58}, {"member": "a vacancy of one Mo and three of its S neighbours (cut from the upper face)", "note": "In r²SCAN+rVV10 the opening holds the atom 2.0 eV more tightly than the perfect sheet does, so getting away costs more than passing.", "r²SCAN+rVV10": 1.68, "HSE06+rVV10": 1.67, "rev-vdW-DF2": 1.57, "RPBE": 1.49}, {"member": "two neighbouring empty S columns", "r²SCAN+rVV10": 3.53, "HSE06+rVV10": 2.83, "rev-vdW-DF2": 3.64, "RPBE": 4.05}, {"member": "three empty S columns about one ring", "note": "In r²SCAN+rVV10 the opening holds the atom 3.7 eV more tightly than the perfect sheet does, so getting away costs more than passing.", "r²SCAN+rVV10": 2.22, "HSE06+rVV10": 1.35, "rev-vdW-DF2": 2.45, "RPBE": 3.01}, {"member": "a vacancy of one Mo and all its six S neighbours", "note": "From above the atom relaxes as far as it does from below, so no barrier was found on the way in. What holds it back is the depth of its minimum. In r²SCAN+rVV10 the opening holds the atom 6.0 eV more tightly than the perfect sheet does, so getting away costs more than passing. ", "r²SCAN+rVV10": 0.0}], "agreement": {"margin": 0.1, "all methods": {"on_each_member's_sign": {"agree": 14, "disagree": 0}, "on_each_pair's_order": {"agree": 80, "disagree": 9, "too_close_to_tell": 2}}, "HSE06+rVV10 against r²SCAN+rVV10": {"on_each_member's_sign": {"agree": 14, "disagree": 0}, "on_each_pair's_order": {"agree": 87, "too_close_to_tell": 1}, "mean_difference": -0.496, "mean_absolute_difference_as_percent_of_the_mean_size": 10.3, "mean_absolute_difference_in_changes_between_members_as_percent_of_their_mean_size": 14.7}, "rev-vdW-DF2 against r²SCAN+rVV10": {"on_each_member's_sign": {"agree": 14, "disagree": 0}, "on_each_pair's_order": {"agree": 87, "disagree": 1}, "mean_difference": -0.208, "mean_absolute_difference_as_percent_of_the_mean_size": 5.3, "mean_absolute_difference_in_changes_between_members_as_percent_of_their_mean_size": 9.0}, "RPBE against r²SCAN+rVV10": {"on_each_member's_sign": {"agree": 14, "disagree": 0}, "on_each_pair's_order": {"agree": 84, "disagree": 4}, "mean_difference": 0.138, "mean_absolute_difference_as_percent_of_the_mean_size": 5.8, "mean_absolute_difference_in_changes_between_members_as_percent_of_their_mean_size": 13.3}}}, {"quantity": "the atom's binding energy in the deepest minimum that was found at the opening with the sheet's atoms in their places, from the free atom (positive where it binds), in eV", "methods_and_checks": ["Plane-wave PAW DFT in our DFT code, on a neutral, free-standing sheet. r²SCAN+rVV10 (in TaS₂ and NbS₂, rev-vdW-DF2) relaxed the minima and paths, which the learned potential PET-MAD-S 1.6 proposed, and the other functionals are single points at its structures. The barriers are unchecked, as we found no measured one for a metal's passage through a known opening. Against related measurements, mostly on supported sheets or bulk crystals, r²SCAN+rVV10 missed two of our marks. Taking a top under the free atom's energy plus 0.3 eV as passable, it gave 4 of 5 reported outcomes (3 of them inferred with DFT's help), but not the only one that was blocked, Au at bilayer silica. For K on graphene it gave a binding 46% (0.46 eV) stronger, and a height just over 7% lower, than those on graphite, against marks of 25% and 7%. It met our marks on 6 bond lengths in graphene's holes (1.2% off on average; 4 are EXAFS fits of N-doped carbon powders) and on adatoms' sites and magnetism (5 of 6 right, but not Co's site). The search can miss a lower path or minimum. A second one, with other random starts and twice the effort, moved 5 of 58 random cases' barriers by over 0.1 eV: one down by 0.4 eV (53%), and four up by 8 to 14%. Another learned potential led DFT to a barrier over 0.1 eV lower in 2 of 27 (by 4 to 5%), and to such a deeper minimum in 1 of 28 (by 7% of its binding). Cells about twice as large moved 10 barriers by 0.05 eV on average (1.5% of their mean, but 45% of the smallest), and their binding energies by up to 7%, though the cases that depend most on the k-mesh weren't among them. In 4 cases VASP, on the same structures, differed by up to 0.02 eV in the barrier (at most 8%) and up to 0.13 eV in the binding energy (29% of that one)."], "members": [{"member": "Nb in place of one Mo", "r²SCAN+rVV10": 1.37, "HSE06+rVV10": 1.62, "rev-vdW-DF2": 1.49, "RPBE": 0.87}, {"member": "O in place of both S atoms of one column", "r²SCAN+rVV10": 0.42, "HSE06+rVV10": 0.44, "rev-vdW-DF2": 0.49, "RPBE": -0.08}, {"member": "O in place of one S of the upper face", "r²SCAN+rVV10": 0.47, "HSE06+rVV10": 0.49, "rev-vdW-DF2": 0.55, "RPBE": -0.07}, {"member": "Re in place of one Mo", "note": "The finer k-mesh moved r²SCAN+rVV10's binding energy from 0.33 to 0.44 eV, so it probably depends on the cell's size too.", "r²SCAN+rVV10": 0.44, "HSE06+rVV10": 0.47, "rev-vdW-DF2": 0.96, "RPBE": 0.21}, {"member": "a 21.8° tilt boundary of pentagons and heptagons, with Mo–Mo bonds", "r²SCAN+rVV10": 1.87, "HSE06+rVV10": 2.51, "rev-vdW-DF2": 2.08, "RPBE": 1.09}, {"member": "a 21.8° tilt boundary of pentagons and heptagons, with S–S bonds", "r²SCAN+rVV10": 0.82, "HSE06+rVV10": 1.1, "rev-vdW-DF2": 0.83, "RPBE": 0.16}, {"member": "no defect", "r²SCAN+rVV10": 0.32, "HSE06+rVV10": 0.37, "rev-vdW-DF2": 0.4, "RPBE": -0.05}, {"member": "one Mo vacancy", "r²SCAN+rVV10": 3.65, "HSE06+rVV10": 4.76, "rev-vdW-DF2": 3.7, "RPBE": 2.55}, {"member": "one S vacancy in the upper face", "r²SCAN+rVV10": 2.92, "HSE06+rVV10": 3.46, "rev-vdW-DF2": 3.12, "RPBE": 2.06}, {"member": "two S vacancies, one in each face and as close as they can be", "r²SCAN+rVV10": 2.57, "HSE06+rVV10": 3.11, "rev-vdW-DF2": 2.79, "RPBE": 1.77}, {"member": "two neighbouring S vacancies in the upper face", "r²SCAN+rVV10": 2.95, "HSE06+rVV10": 3.51, "rev-vdW-DF2": 3.16, "RPBE": 2.11}, {"member": "a vacancy of one Mo and three of its S neighbours (cut from the upper face)", "r²SCAN+rVV10": 2.37, "HSE06+rVV10": 2.84, "rev-vdW-DF2": 2.65, "RPBE": 1.62}, {"member": "two neighbouring empty S columns", "r²SCAN+rVV10": 2.97, "HSE06+rVV10": 3.58, "rev-vdW-DF2": 3.16, "RPBE": 2.15}, {"member": "three empty S columns about one ring", "r²SCAN+rVV10": 4.02, "HSE06+rVV10": 4.31, "rev-vdW-DF2": 4.39, "RPBE": 3.4}, {"member": "a vacancy of one Mo and all its six S neighbours", "r²SCAN+rVV10": 6.32, "HSE06+rVV10": 6.62, "rev-vdW-DF2": 6.7, "RPBE": 5.61}], "agreement": {"margin": 0.1, "all methods": {"on_each_member's_sign": {"agree": 12, "disagree": 0}, "on_each_pair's_order": {"agree": 94, "disagree": 2, "too_close_to_tell": 9}}, "HSE06+rVV10 against r²SCAN+rVV10": {"on_each_member's_sign": {"agree": 15, "disagree": 0}, "on_each_pair's_order": {"agree": 96, "disagree": 1, "too_close_to_tell": 8}, "mean_difference": 0.381, "mean_absolute_difference_as_percent_of_the_mean_size": 17.1, "mean_absolute_difference_in_changes_between_members_as_percent_of_their_mean_size": 17.9}, "rev-vdW-DF2 against r²SCAN+rVV10": {"on_each_member's_sign": {"agree": 15, "disagree": 0}, "on_each_pair's_order": {"agree": 97, "disagree": 1, "too_close_to_tell": 7}, "mean_difference": 0.199, "mean_absolute_difference_as_percent_of_the_mean_size": 8.9, "mean_absolute_difference_in_changes_between_members_as_percent_of_their_mean_size": 8.5}, "RPBE against r²SCAN+rVV10": {"on_each_member's_sign": {"agree": 12, "disagree": 0}, "on_each_pair's_order": {"agree": 96, "disagree": 0, "too_close_to_tell": 9}, "mean_difference": -0.672, "mean_absolute_difference_as_percent_of_the_mean_size": 30.1, "mean_absolute_difference_in_changes_between_members_as_percent_of_their_mean_size": 13.2}}}]}